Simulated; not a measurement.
{"formula": "AgGaSn2", "space_group": "P4/mmm", "property": "Bader charges", "method": {"name": "r²SCAN, with Bader's analysis of the density", "program": "our DFT code", "known_error": "In our tests on over 100 crystals, our DFT code's and VASP's mean charges of an element differed by 0.01 e in the median, and by about 0.3 e at most, in perchlorates, where our DFT code's match a calculation with all the electrons."}, "notes": ["A Bader charge is not an oxidation state: in a salt it's usually smaller, and in an alloy it also counts how the atoms share the space.", "Our own script averages the atoms' charges, and gives any maximum of the density on a bond between two like atoms of a non-metal or metalloid to those atoms.", "Electrons between the atoms, as in an electride, count as an atom's unless the density has a maximum there.", "The values leave out spin–orbit coupling.", "The remaining notes are on the crystal's structure and ground state.", "r²SCAN puts grey tin, the reference for Sn, about 0.1 eV per atom too far below white tin, the metal (against the real difference in Mehl et al., arXiv:2010.07168). So a metal's formation energy can be about 0.1 eV too high for each Sn atom, as our fit to measured intermetallics also finds, with a wide scatter. That changes its energy above the hull only where elemental Sn is a competing phase."], "values": {"mean_charges_e": {"Ag": -0.18, "Ga": 0.03, "Sn": 0.07}, "mean_basin_volumes_Å3": {"Ag": 20.2, "Ga": 20.3, "Sn": 24.4}}, "structure": {"cell": {"a": 3.26, "c": 8.4}, "sites": [["Ag", "1a", 0, 0, 0], ["Ga", "1b", 0, 0, 0.5], ["Sn", "2h", 0.5, 0.5, 0.2419]], "relaxed_in": "r²SCAN", "starting_structure": "a calculated one from the Alexandria database"}, "ground_state": {"method": "r²SCAN", "program": "our DFT code", "energy_above_hull_meV_per_atom": 190, "magnetic_order": "none"}, "run_times": {"this_property": ["Our DFT code, r²SCAN single point with Bader charges (4 atoms, 2,400 k-points): 15 s on 4 vCPUs (AMD EPYC)."]}}